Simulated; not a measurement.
{"formula": "CaAcZnGa", "space_group": "F-43m", "property": "optical response and colour of a metal", "method": {"name": "r²SCAN", "program": "dft", "known_error": "In our tests on 21 metals, its reflectance near 633 nm missed the measured one by 4 percentage points in the median, but by 19 to 28 in copper, TiN and AuAl₂, and in an earlier test by 38 in VN."}, "notes": ["The spectrum is that of independent particles, without local fields or spin–orbit coupling. The free electrons' damping isn't calculated, but taken as 0.1 eV. The transitions between bands are smeared by 0.1 eV, and their lifetimes, which would smooth peaks and dips, are left out.", "A reflectance is a flat surface's at normal incidence, and the colour is that of its mirror reflection in daylight. They and ε are means over polarisations. The film is free-standing and has that mean ε, and the sunlight is AM1.5G. The sphere is far smaller than the wavelength, and a value for a range is a mean over photon energy.", "The lowest plasmon is taken as the first energy at which ε₁ rises through zero with an ε₂ under 2, or under 5 if that zero is sharp. The strongest peak of energy loss can lie far higher. Over 8 eV ε₁ often grazes zero, so the plasmon can be many eV wide, and another zero could have counted. Its energy hasn't been tested against measurement."], "structure": {"cell": {"a": 7.616}, "sites": [["Ca", "4a", 0, 0, 0], ["Ac", "4b", 0.5, 0.5, 0.5], ["Zn", "4c", 0.25, 0.25, 0.25], ["Ga", "4d", 0.75, 0.75, 0.75]], "relaxed_in": "r²SCAN", "starting_structure": "a calculated one from the Open Quantum Materials Database"}, "values": {"unscreened_plasma_energy_of_free_electrons_eV": 3.77, "lowest_plasmon_eV": 11.53, "interband_onset_eV": null, "reflectance_percent": {"450 nm": 71, "550 nm": 65, "633 nm": 61, "650 nm": 60}, "permittivity_at_633_nm": {"ε1": -3.4, "ε2": 27}, "interband_ε2": {"0.5 eV": 44, "0.75 eV": 52, "1 eV": 29, "1.25 eV": 19, "1.5 eV": 23, "2 eV": 27, "3 eV": 7.1, "5 eV": 4.7}, "plasmonic_quality_−ε1/ε2_at_633_nm": 0.12, "colour_CIELAB": {"L*": 84, "a*": -1, "b*": -5, "C*": 5}, "sunlight_absorbed_by_an_opaque_piece_percent": 37, "daylight_through_a_10_nm_film_percent": 17, "absorption_of_a_small_sphere_in_water_um2_per_um3": {"400 to 700 nm": 14, "700 to 1350 nm": 5.6}, "mean_interband_ε2_from_800_to_2500_nm": 34}, "ground_state": {"method": "r²SCAN", "program": "dft", "energy_above_hull_meV_per_atom": 14, "magnetic_order": "none"}, "notes_on_the_results": {"notes": ["The mean ε₁ first rises through zero at 1.28 eV, but with an ε₂ of 20 that is too damped to count as a plasmon. The lowest zero that is sharp, or has little loss, is the plasmon at 11.53 eV.", "Up to 8 eV, the mean ε₂ of the transitions between bands has local peaks of 61 at 0.6 eV, 28 at 1.9 eV, 6.7 at 4.7 eV and 3.2 at 6.8 eV. It is already over 1 at 0.3 eV, the lowest energy that is looked at, so no onset is given. A clear window, in which it stays under 1 just above the plasmon, is looked for only where the plasmon lies under 5 eV.", "Between 0.5 and 5 eV, a small sphere of it in water absorbs with its most prominent peak at 3.64 eV, where its cross-section for each volume is 114 μm² per μm³ and ε is −3.4 + 3.4i. The sphere's plasmon needs ε₁ near −3.5 and a small ε₂."]}, "run_times": {"this_property": ["r²SCAN single point with independent-particle optics (4 atoms, 8×8×8 k-mesh, 48 empty bands, k·p interpolation between the k-points): 2.4 min on 4 vCPUs (AMD EPYC)."]}}